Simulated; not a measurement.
{"material": "amorphous SiO₂/largely crystalline HfO₂ with an oxide layer of 50% P and 50% U", "family": "dipole layers between amorphous silica and largely crystalline hafnia", "design": {"dopant": "U", "codopant": "P", "share": 50}, "added_cations_1e14_per_cm2": {"P": 3.63, "U": 3.63}, "method": "Learned potentials made this structure. NEP89 quenched the two films, and PET-MAD relaxed them, and then, with every mass set to 25 u, melted the middle of the stack at 5000 K, held it at 3200 K for 4.5 ps, cooled it to 1400 K in 9 ps and then to 100 K, and relaxed it. r²SCAN at 500 eV (PAW, Γ point, dipole correction) then relaxed it for up to 12 steps, towards 0.12 eV/Å. Atoms tagged 0 stayed where the potentials put them, and those tagged 2 moved as one body. The undoped stacks' and crystalline oxides' values were calculated beforehand in the DFT code, with the same PAW files. A threshold shift is the vacuum step of a blank, which is the same stack with a layer of HfO₂, less this stack's. In trials with P alone, no chain of bonds joined the silica to the hafnia in 3 of 16 cells. The shift of such a cell is that of two separate faces with the oxide between them, and not of a bonded gate stack.", "check_against_measurements": "This method missed its check: for six elements, differences between mean shifts were 0.32 V off, where 0.25 was allowed and predicting no change gives 0.44. That supports a large change's direction, and not its size. The other quantities are unchecked. No measured shift was compared for P. No measured shift was compared for U.", "limits": "There is no silicon channel, gate metal or fixed charge, and the layer was put at the interface by hand. The potentials have no explicit long-range electrostatics. PET-MAD's energies favour large dipoles more than r²SCAN's do, so it probably exaggerates differences between layers. The slab's free faces can set its gap. The melt's height is fixed by an assumed volume for each oxide, which the added thickness mostly repeats.", "note": "This is one small glass. Its step scatters from glass to glass by 0.6 to 1.2 V, depending on the layer, so only the mean of many is a prediction. A state's shares are as the DFT code divides it among the atoms, and another division would give other shares.", "zero_of_the_shifts": "The blank only adds HfO₂ to HfO₂, which should shift nothing, yet its vacuum step lies 0.26 ± 0.05 V from that of the stack with no layer, for an unknown cause. So the zero of these shifts is unsure by about that much, and those from the blank were mostly more negative than the measured ones.", "threshold_shift_of_all_cells_V": {"mean": -0.467, "standard_error": 0.073, "cells": 119, "mean_from_the_stack_with_no_layer": -0.19}, "r2SCAN": {"vacuum_step_hafnia_less_silica_eV": -0.147, "slab_gap_eV": 1.236, "highest_filled_state_shares": {"O": 0.95, "Si": 0.0, "Hf": 0.05, "P": 0.0, "U": 0.0}, "lowest_empty_state_shares": {"O": 0.1, "Si": 0.0, "Hf": 0.0, "P": 0.0, "U": 0.9}, "threshold_shift_V": -1.249, "largest_force_left_eV_per_angstrom": 0.454, "dopants": {"P": {"effective_coordination_number": 3.97, "oxygen_bond_angstrom": 1.544, "share_of_its_oxygens_on_Si": 0.19, "share_of_its_oxygens_on_Hf": 0.5}, "U": {"effective_coordination_number": 4.4, "oxygen_bond_angstrom": 2.016, "share_of_its_oxygens_on_Si": 0.2, "share_of_its_oxygens_on_Hf": 0.4}}, "Si_O_Si_bridges": 44, "oxygens_on_one_Si": 8, "O_O_bonds": 0}, "structure_from_the_learned_potentials": {"cell_angstrom": [10.5, 10.5, 30.0], "elements": "O O Si O Si O O O O O Si Si O O O O O O O Si O O Si O O O O O Si O O O O Si O Si O Si O O Si O O O Si O O O Si O Si Si Si Si Si O O O O O O O O O Si Si Si Si O Si O Si O O O Hf O O O O O O O Hf Hf O O O O O Hf Hf O O O O O O Hf Hf O O Hf O Hf O O Hf Hf O Hf Hf O O Hf O Hf O O Hf O O O O O O Hf O Hf O O Hf O O O Hf O Hf Hf O O Hf Hf O O O O O O O P O O O U O O P P O U O O O P U O U O O O O O O", "tags": "111011001000011111000100110010101011101010011011010000000011000001111111212212121112222111212211112111111221122112221222212122221122111211222112111111111111111111111111111111", "positions_angstrom": [[2.811, 1.621, 12.743], [10.452, 4.653, 9.532], [1.125, 0.625, 8.977], [2.556, 7.418, 8.496], [2.913, 1.754, 11.044], [7.468, 1.534, 12.736], [2.048, 0.667, 7.669], [3.734, 3.728, 5.735], [1.249, 9.626, 9.585], [0.396, 8.59, 7.451], [4.088, 7.032, 8.146], [5.14, 9.681, 6.616], [4.251, 5.845, 7.058], [4.406, 9.416, 16.851], [2.888, 9.572, 13.056], [7.854, 4.107, 12.108], [0.363, 7.249, 9.763], [0.513, 5.932, 12.006], [7.866, 5.01, 7.346], [4.957, 4.532, 6.42], [5.914, 10.472, 7.818], [8.074, 0.026, 9.291], [1.022, 4.642, 8.309], [4.654, 8.32, 7.356], [8.827, 2.19, 10.552], [6.471, 8.69, 9.914], [7.579, 8.41, 7.647], [7.849, 2.363, 8.086], [8.445, 2.603, 12.058], [9.134, 9.117, 5.574], [9.66, 5.549, 14.135], [1.551, 3.405, 7.397], [7.04, 4.377, 9.686], [1.189, 8.236, 8.799], [5.348, 0.053, 12.837], [10.294, 5.977, 10.524], [2.7, 0.628, 15.242], [7.139, 3.821, 8.166], [3.927, 2.786, 10.173], [9.204, 5.132, 5.203], [3.122, 4.194, 10.448], [6.347, 9.361, 5.541], [3.873, 10.435, 5.943], [2.422, 4.919, 9.192], [4.152, 9.804, 12.033], [7.524, 7.031, 5.46], [6.393, 6.359, 11.464], [1.545, 1.56, 10.19], [2.306, 0.413, 6.085], [3.711, 0.291, 10.823], [7.704, 5.474, 5.798], [7.001, 9.549, 8.641], [0.225, 5.644, 5.591], [2.143, 3.384, 5.855], [7.676, 8.526, 6.021], [5.615, 3.677, 7.636], [6.231, 4.824, 5.391], [2.024, 1.841, 5.352], [4.878, 6.677, 9.475], [10.183, 1.175, 8.492], [0.423, 7.21, 5.135], [0.58, 5.734, 7.185], [1.295, 9.807, 5.42], [1.266, 4.502, 5.026], [0.193, 8.676, 5.86], [5.617, 7.527, 10.645], [7.455, 5.224, 10.998], [8.735, 1.473, 9.119], [8.737, 6.159, 10.725], [5.979, 1.446, 13.364], [7.138, 1.547, 17.516], [2.272, 0.402, 13.726], [9.101, 6.926, 23.139], [0.174, 3.191, 20.912], [7.351, 9.679, 24.913], [5.604, 8.39, 24.533], [4.136, 0.259, 21.288], [2.105, 4.406, 22.949], [5.31, 7.945, 19.726], [3.855, 1.996, 24.972], [9.035, 0.382, 19.353], [5.259, 2.614, 19.912], [7.61, 8.365, 20.751], [9.107, 3.148, 24.537], [0.353, 0.562, 23.438], [5.609, 4.398, 22.952], [0.357, 1.996, 24.966], [0.177, 0.454, 21.349], [7.186, 5.568, 16.239], [9.081, 2.742, 19.046], [9.102, 8.391, 24.531], [9.264, 9.554, 20.818], [3.848, 9.68, 24.907], [7.352, 7.239, 24.96], [7.455, 3.211, 20.94], [2.208, 5.372, 19.184], [3.84, 5.346, 21.232], [0.32, 6.024, 16.754], [7.353, 5.807, 23.433], [7.305, 1.665, 19.655], [7.316, 0.374, 21.279], [0.665, 1.692, 17.624], [5.737, 9.507, 20.86], [2.75, 8.149, 20.515], [2.255, 2.253, 16.408], [3.85, 7.241, 24.959], [3.853, 4.436, 24.905], [1.857, 4.437, 20.829], [0.352, 1.61, 19.726], [0.348, 9.682, 24.904], [3.851, 5.809, 23.433], [7.136, 6.868, 19.442], [7.321, 5.697, 21.24], [7.357, 1.994, 24.974], [3.854, 0.562, 23.445], [0.355, 4.437, 24.9], [3.666, 6.695, 19.249], [5.607, 9.649, 22.954], [2.104, 6.929, 23.135], [5.607, 3.144, 24.54], [2.106, 1.676, 23.151], [0.304, 8.603, 19.924], [5.603, 6.923, 23.143], [3.913, 5.13, 11.551], [2.1, 9.652, 22.949], [9.105, 4.401, 22.95], [2.106, 3.148, 24.535], [5.606, 1.673, 23.158], [3.771, 1.25, 19.601], [5.687, 0.163, 19.143], [9.104, 1.677, 23.153], [7.354, 0.56, 23.446], [0.254, 5.62, 21.29], [3.915, 6.494, 17.211], [1.566, 4.772, 13.946], [2.102, 8.393, 24.528], [9.151, 3.616, 16.478], [5.679, 4.352, 20.835], [0.352, 5.811, 23.427], [7.358, 4.435, 24.908], [9.097, 9.652, 22.952], [9.086, 4.448, 20.61], [9.164, 1.704, 17.041], [0.353, 7.241, 24.955], [0.605, 0.439, 13.587], [5.272, 2.837, 12.895], [9.857, 2.52, 12.904], [1.184, 7.089, 14.251], [0.809, 2.507, 14.934], [3.859, 5.77, 14.592], [0.522, 5.874, 13.586], [2.316, 2.538, 19.955], [4.584, 8.313, 11.595], [5.584, 5.514, 19.218], [2.438, 6.128, 16.0], [3.592, 3.092, 14.924], [8.922, 7.815, 15.749], [10.326, 1.69, 14.13], [1.786, 8.803, 19.506], [8.661, 5.568, 18.96], [8.965, 5.654, 16.444], [3.83, 1.588, 17.562], [9.159, 1.284, 14.991], [7.904, 8.083, 17.965], [8.314, 8.86, 16.666], [3.597, 4.047, 13.317], [9.23, 10.032, 16.939], [5.52, 0.316, 16.737], [2.134, 3.496, 11.544], [6.998, 9.412, 16.061], [2.156, 8.039, 18.227], [2.286, 4.274, 16.675], [5.942, 1.348, 14.992], [2.028, 10.353, 19.365]]}, "structure_after_r2SCAN": {"cell_angstrom": [10.5, 10.5, 30.0], "elements": "O O Si O Si O O O O O Si Si O O O O O O O Si O O Si O O O O O Si O O O O Si O Si O Si O O Si O O O Si O O O Si O Si Si Si Si Si O O O O O O O O O Si Si Si Si O Si O Si O O O Hf O O O O O O O Hf Hf O O O O O Hf Hf O O O O O O Hf Hf O O Hf O Hf O O Hf Hf O Hf Hf O O Hf O Hf O O Hf O O O O O O Hf O Hf O O Hf O O O Hf O Hf Hf O O Hf Hf O O O O O O O P O O O U O O P P O U O O O P U O U O O O O O O", "tags": "111011001000011111000100110010101011101010011011010000000011000001111111212212121112222111212211112111111221122112221222212122221122111211222112111111111111111111111111111111", "positions_angstrom": [[2.695, 1.616, 12.522], [10.512, 4.656, 9.577], [1.087, 0.618, 8.945], [2.556, 7.418, 8.496], [3.004, 1.51, 10.885], [7.407, 1.506, 12.586], [2.048, 0.667, 7.669], [3.734, 3.728, 5.735], [1.225, 9.636, 9.581], [0.396, 8.59, 7.451], [4.088, 7.032, 8.146], [5.14, 9.681, 6.616], [4.251, 5.845, 7.058], [4.705, 9.674, 16.344], [2.767, 9.594, 12.899], [7.818, 4.116, 12.107], [0.388, 7.246, 9.778], [0.481, 6.044, 12.088], [7.866, 5.01, 7.346], [4.957, 4.532, 6.42], [5.914, 10.472, 7.818], [8.066, 0.034, 9.304], [1.022, 4.642, 8.309], [4.654, 8.32, 7.356], [8.878, 2.225, 10.535], [6.439, 8.719, 9.922], [7.579, 8.41, 7.647], [7.849, 2.363, 8.086], [8.413, 2.618, 12.029], [9.134, 9.117, 5.574], [9.656, 5.805, 14.228], [1.551, 3.405, 7.397], [7.032, 4.376, 9.682], [1.189, 8.236, 8.799], [5.282, 0.026, 12.814], [10.332, 5.986, 10.574], [2.568, 0.635, 15.085], [7.139, 3.821, 8.166], [3.791, 2.777, 10.229], [9.204, 5.132, 5.203], [3.078, 4.25, 10.443], [6.347, 9.361, 5.541], [3.873, 10.435, 5.943], [2.464, 4.923, 9.125], [4.142, 9.712, 12.024], [7.524, 7.031, 5.46], [6.445, 6.389, 11.454], [1.57, 1.557, 10.145], [2.306, 0.413, 6.085], [3.806, 0.12, 10.691], [7.704, 5.474, 5.798], [7.001, 9.549, 8.641], [0.225, 5.644, 5.591], [2.143, 3.384, 5.855], [7.676, 8.526, 6.021], [5.615, 3.677, 7.636], [6.231, 4.824, 5.391], [2.024, 1.841, 5.352], [4.906, 6.686, 9.456], [10.162, 1.178, 8.463], [0.423, 7.21, 5.135], [0.58, 5.734, 7.185], [1.295, 9.807, 5.42], [1.266, 4.502, 5.026], [0.193, 8.676, 5.86], [5.631, 7.515, 10.641], [7.466, 5.229, 10.984], [8.726, 1.478, 9.123], [8.761, 6.133, 10.697], [5.944, 1.436, 13.293], [7.39, 1.68, 17.435], [2.152, 0.424, 13.576], [9.26, 7.102, 23.084], [0.344, 3.361, 20.866], [7.51, 9.855, 24.858], [5.763, 8.566, 24.478], [4.323, 0.457, 21.203], [2.265, 4.582, 22.894], [5.539, 8.19, 19.514], [4.014, 2.172, 24.917], [9.209, 0.557, 19.396], [5.451, 2.81, 19.81], [7.728, 8.507, 20.814], [9.267, 3.323, 24.482], [0.512, 0.738, 23.384], [5.768, 4.574, 22.898], [0.516, 2.172, 24.911], [0.343, 0.574, 21.313], [7.332, 6.276, 16.722], [9.265, 2.91, 18.939], [9.261, 8.567, 24.477], [9.439, 9.665, 20.774], [4.008, 9.856, 24.852], [7.512, 7.414, 24.905], [7.644, 3.378, 20.88], [2.406, 5.559, 19.098], [4.015, 5.536, 21.161], [0.565, 5.876, 16.776], [7.512, 5.983, 23.378], [7.522, 1.832, 19.615], [7.443, 0.545, 21.225], [0.874, 1.93, 17.673], [5.906, 9.674, 20.82], [3.015, 8.336, 20.478], [2.398, 2.185, 16.354], [4.009, 7.416, 24.904], [4.012, 4.612, 24.85], [2.045, 4.624, 20.769], [0.528, 1.759, 19.732], [0.508, 9.858, 24.849], [4.011, 5.985, 23.378], [7.331, 7.069, 19.407], [7.49, 5.87, 21.164], [7.516, 2.17, 24.919], [4.013, 0.738, 23.39], [0.514, 4.613, 24.846], [3.881, 6.867, 19.205], [5.766, 9.825, 22.9], [2.263, 7.105, 23.08], [5.767, 3.32, 24.485], [2.265, 1.852, 23.096], [0.546, 8.754, 19.919], [5.762, 7.099, 23.088], [4.105, 5.069, 11.438], [2.26, 9.828, 22.894], [9.265, 4.577, 22.895], [2.265, 3.324, 24.48], [5.765, 1.849, 23.103], [3.953, 1.458, 19.54], [5.893, 0.338, 19.068], [9.263, 1.853, 23.098], [7.514, 0.735, 23.391], [0.43, 5.794, 21.218], [4.056, 6.613, 17.114], [1.478, 4.773, 14.075], [2.261, 8.568, 24.474], [9.008, 3.9, 16.36], [5.86, 4.521, 20.782], [0.511, 5.987, 23.372], [7.517, 4.611, 24.853], [9.256, 9.828, 22.898], [9.279, 4.626, 20.602], [9.454, 2.043, 16.916], [0.513, 7.417, 24.9], [0.486, 0.516, 13.506], [5.175, 2.765, 12.767], [9.791, 2.608, 12.942], [1.346, 7.135, 14.27], [0.528, 2.416, 15.185], [3.905, 5.669, 14.526], [0.545, 5.968, 13.667], [2.515, 2.725, 19.957], [4.578, 8.221, 11.638], [5.765, 5.712, 19.186], [2.568, 6.096, 16.013], [3.468, 2.994, 14.702], [9.436, 8.056, 16.029], [10.155, 1.689, 14.147], [2.016, 8.989, 19.491], [8.88, 5.76, 18.936], [9.121, 5.92, 16.59], [3.983, 1.591, 17.46], [8.914, 1.291, 14.897], [8.516, 8.473, 18.286], [8.808, 9.142, 16.908], [3.528, 4.05, 13.176], [9.692, 10.366, 16.972], [5.88, 0.446, 16.772], [1.998, 3.96, 11.623], [7.414, 9.513, 16.333], [2.398, 8.251, 18.194], [2.594, 4.217, 16.615], [5.987, 1.398, 14.9], [2.216, 10.54, 19.34]]}, "run_times": ["melt and quench of 2 cells with the learned potential PET-MAD, 64 runs (174 atoms): 2,369 to 5,615 s each on 4 vCPUs (AMD EPYC, Intel Xeon).", "r²SCAN relaxation, 128 runs (174 atoms): 483 to 8,116 s each on 16 vCPUs (AMD EPYC, Intel Xeon).", "HSE06 single point, 4 runs (174 atoms): 619 to 844 s each on 16 vCPUs (AMD EPYC)."]}